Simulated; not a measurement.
{"formula": "KWSbO6", "space_group": "Ima2", "property": "effective masses", "method": {"name": "r²SCAN without spin–orbit coupling or phonons, as the bare bands' conductivity masses, averaged over each edge's carriers at 300 K", "program": "The DFT code and BoltzTraP2 26.3.1", "known_error": "We have no test on bands as narrow as its holes', whose masses depend strongly on the functional, and whose real carriers often hop as small polarons, while in our tests the electrons' masses of 12 semiconductors were 8% off HSE06's."}, "notes": ["A carrier's mass is the harmonic mean over directions.", "The distance to the next band is the least at one k-point, among the states within 0.1 eV of the edge.", "Coordinates of k are in the reciprocal axes of the conventional cell.", "The remaining notes are on the crystal's structure and ground state.", "In a wide-gap oxide of Ti, V, Nb, Ta, Mo or W, the gap in r²SCAN is typically 0 to 15% below the measured edge of absorption, by our tests."], "caution": "The crystal's structure or ground state is in some doubt; see the notes after the results.", "structure": {"cell": {"a": 7.19, "b": 10.099, "c": 7.54}, "sites": [["K", "4b", 0.25, 0.156, 0], ["W", "4b", 0.25, 0.7384, 0.1762], ["Sb", "4a", 0, 0, 0.3936], ["O", "4b", 0.25, 0.0778, 0.3867], ["O", "4b", 0.25, 0.6804, 0.3969], ["O", "8c", 0.0645, 0.629, 0.706], ["O", "8c", 0.0631, 0.6286, 0.0805]], "relaxed_in": "r²SCAN", "starting_structure": "a calculated one from the Materials Project"}, "values": {"electron_mass_mₑ": 2.1, "electron_masses_by_direction_mₑ": {"along b": 1.5, "along c": 2.5, "along a": 2.7}, "electron_density_of_states_mass_mₑ": 1.9, "effective_density_of_conduction_states_at_300_K_per_cm3": 6.6e+19, "conduction_bottom_at": "Γ", "distance_to_the_next_conduction_band_eV": 0.77, "hole_mass_mₑ": 3.3, "hole_masses_by_direction_mₑ": {"along a": 2.7, "along b": 2.7, "along c": 5.4}, "hole_density_of_states_mass_mₑ": 5.2, "effective_density_of_valence_states_at_300_K_per_cm3": 3e+20, "valence_top_at": "near k = (0.57, 0, 0)", "distance_to_the_next_valence_band_eV": 0.02}, "ground_state": {"method": "r²SCAN", "program": "dft", "energy_above_hull_meV_per_atom": 0, "magnetic_order": "none"}, "notes_on_the_results": {"notes": ["The remaining notes are on the crystal's structure and ground state.", "The crystal's relaxation moved far from the starting structure."]}, "run_times": {"this_property": ["r²SCAN single point with band energies, 5 runs (18 atoms, 45 k-points): from 7 s (bands at 38 k-points) to 88 s (bands at 320 k-points) on 16 vCPUs, summing to 2.8 min.", "r²SCAN single point with band energies (18 atoms, 45 k-points, bands at 1 k-point): 23 s on 4 vCPUs (Intel Xeon).", "BoltzTraP2, band interpolation and Boltzmann transport (18 atoms, 7 bands, 501 irreducible k-points): 6 s on 4 vCPUs (AMD EPYC).", "Together these used 47 vCPU-minutes."]}}